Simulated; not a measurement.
{"property": "segregation of a dopant, solute or vacancy to a planar fault", "host": "Pt", "host_structure": "fcc", "fault": "intrinsic stacking fault on (1 1 1)", "guest": "Rh on a site of Pt", "series": ["Guests on sites of Pt at the intrinsic stacking fault on (1 1 1) in fcc Pt"], "definition": "A segregation energy is that of the cell with the guest at a site, less that with it at the reference, 12.6 Å from the fault's middle. A negative one means that the fault binds the guest.", "method": "r²SCAN, with plane waves and PAW, in a fixed periodic cell of 132 sites, in which the faults lie 25 Å apart and the guest 9.7 Å from its images. The learned potential PET-MAD, which knows no charge, relaxed 15 starts, with the guest or its neighbours pushed off each site. r²SCAN relaxed every atom, from each ideal site, keeping each start's symmetry. The plane waves faded out smoothly about a cutoff of 570 eV, with Gaussian smearing of 0.2 eV, and energies are taken to zero width. It was relaxed on 4×4×1 k-points, and its energy is on 7×7×2. The DFT code's search for lower electronic states ran on each final structure, on the coarser mesh, and included magnetic ones. PBEsol and RPBE repeated the main sites as single points on r²SCAN's structures, at 360 and 360 eV. The structures were scaled by 0.994 for PBEsol and 1.013 for RPBE, which brings the pure host to that functional's own volume. There is no spin–orbit coupling, and no vibration or temperature. Neighbours are listed out to 3.40 Å, or to 1.22 times the nearest one's distance if that is more. The ideal sites, and any forms of the potential's, were relaxed both from a moment of 2 μB on the guest and from none.", "known_errors": "No segregation energy has been checked directly. The changes that they imply in an intrinsic fault's energy missed their check against four measured alloys of Cu and Ag, with 5 to 10% of solute: all fell, as measured, but the median error was 75% (8 mJ/m²), and the three of Cu fell too far. Wider or longer cells, or denser k-meshes, moved the energies of ten substitutional solutes in nonmagnetic elemental metals by 0.005 eV (5%) on average, and at most by 0.02. Larger cells weren't tried in compounds. A search with three times the starts and no symmetry changed one of 13 cases drawn at random, none of them an interstitial, by over 0.01 eV. That was Ni in TiN, by 0.06, which can leave its site in several directions. A metal's expansion is an estimate, corrected by the finer mesh's stress and a guessed stiffness, and can differ by 0.05 Å from its relaxed structure's.", "doubts": ["Some of these results are doubtful; see the notes after them."], "segregation_energy_on_the_site_nearest_the_fault's_middle_eV": {"r2SCAN": 0.018, "PBEsol": 0.02, "RPBE": 0.019}, "agreement": "The methods agree on the sign. They span 0.002, or 11% of their mean size.", "lowest_site_near_the_fault": {"height_ang": -5.73, "segregation_energy_eV": {"r2SCAN": -0.019, "PBEsol": -0.015, "RPBE": -0.014}}, "sites": [{"height_ang": -1.17, "segregation_energy_eV": {"r2SCAN": 0.018, "PBEsol": 0.02, "RPBE": 0.019}, "r2SCAN": {"without_the_guest": {"stacking": "hexagonal", "neighbours_ang": "6 Pt at 2.787, 3 Pt at 2.806, 3 Pt at 2.832", "bader_charge_e": -0.01}, "neighbours_ang": "6 Pt at 2.771, 3 Pt at 2.782, 3 Pt at 2.811", "move_off_the_site_ang": 0.0, "bader_charge_e": 0.31, "moment_muB": 0.88, "segregation_on_the_coarser_mesh_eV": 0.016}}, {"height_ang": -3.46, "segregation_energy_eV": {"r2SCAN": -0.01, "PBEsol": 0.002, "RPBE": 0.001}, "r2SCAN": {"without_the_guest": {"stacking": "cubic", "neighbours_ang": "3 Pt at 2.781, 6 Pt at 2.787, 3 Pt at 2.806", "bader_charge_e": 0.01}, "neighbours_ang": "3 Pt at 2.761, 6 Pt at 2.772, 3 Pt at 2.784", "move_off_the_site_ang": 0.01, "bader_charge_e": 0.32, "moment_muB": 0.83, "segregation_on_the_coarser_mesh_eV": -0.024}}, {"height_ang": -5.73, "segregation_energy_eV": {"r2SCAN": -0.019, "PBEsol": -0.015, "RPBE": -0.014}, "r2SCAN": {"without_the_guest": {"stacking": "cubic", "neighbours_ang": "6 Pt at 2.783, 6 Pt at 2.787", "bader_charge_e": 0.0}, "neighbours_ang": "3 Pt at 2.758, 3 Pt at 2.766, 6 Pt at 2.771", "move_off_the_site_ang": 0.01, "bader_charge_e": 0.31, "moment_muB": 0.73, "segregation_on_the_coarser_mesh_eV": -0.035}}, {"height_ang": -10.28, "segregation_energy_eV": {"r2SCAN": 0.002}, "r2SCAN": {"without_the_guest": {"stacking": "cubic", "neighbours_ang": "12 Pt at 2.787", "bader_charge_e": 0.0}, "neighbours_ang": "6 Pt at 2.767, 6 Pt at 2.772", "move_off_the_site_ang": 0.0, "bader_charge_e": 0.3, "moment_muB": 0.69, "segregation_on_the_coarser_mesh_eV": 0.003}}, {"height_ang": -12.56, "role": "the reference", "stands_at_eV": 0.0, "r2SCAN": {"without_the_guest": {"stacking": "cubic", "neighbours_ang": "12 Pt at 2.787", "bader_charge_e": 0.0}, "neighbours_ang": "6 Pt at 2.767, 6 Pt at 2.772", "move_off_the_site_ang": 0.0, "bader_charge_e": 0.3, "moment_muB": 0.69}}], "change_in_the_fault's_energy_for_each_percent_of_those_sites_mJ_per_m2": {"about": "It's an estimate for dilute guests spread at random, with no segregation. One part sums the energies on the 6 atomic planes of Pt nearest the fault, and is uncertain by about 0.7, from the reference alone. The other is from the fault's own stress, as each per cent changes the lattice by −0.027%, taken as alike along all axes.", "r2SCAN": -1.6, "its_parts": {"from_the_sites": -0.5, "from_the_lattice": -1.1}}, "relaxation_volume_at_the_reference_from_the_cell's_pressure_r2SCAN_ang3": -1.3, "clean_fault_r2SCAN": {"energy_mJ_per_m2": 336, "expansion_along_the_normal_ang": 0.08, "volume_for_each_site_ang3": 15.36}, "perfect_crystal_r2SCAN": {"space_group": "Fm-3m (225)", "unstrained_cell_to_which_the_indices_refer": {"a_ang": 3.942, "b_ang": 3.942, "c_ang": 3.942, "alpha": 90.0, "beta": 90.0, "gamma": 90.0}, "bulk_modulus_at_fixed_shape_and_sites_GPa": 271}, "structures_r2SCAN": {"about": "The atoms are those nearest the guest, in Å from it, with z along the fault's normal.", "cell_ang": [[8.361, -4.827, 0.0], [0.0, 9.655, 0.0], [0.0, 0.0, 25.116]], "at_a_height_of_-1.17_ang": ["Rh 0.000 0.000 0.000", "Pt 1.385 2.400 -0.001", "Pt 2.771 0.000 -0.001", "Pt -1.386 -2.400 -0.001", "Pt 1.386 -2.400 -0.001", "Pt -2.771 0.000 -0.001", "Pt -1.385 2.400 -0.001", "Pt 1.385 0.799 -2.277", "Pt 0.000 -1.599 -2.277", "Pt -1.385 0.799 -2.277", "Pt 1.388 0.801 2.309", "Pt 0.000 -1.603 2.309", "Pt -1.388 0.801 2.309", "Pt -2.792 -1.612 -2.297", "Pt 2.792 -1.612 -2.297", "Pt 0.000 3.224 -2.297", "Pt -2.788 -1.610 2.325", "Pt 2.788 -1.610 2.325", "Pt 0.000 3.219 2.325", "Pt 0.000 0.000 4.617", "Pt 4.180 2.413 -0.003", "Pt 0.000 -4.827 -0.003", "Pt -4.180 2.413 -0.003", "Pt -1.394 -0.805 -4.554", "Pt 0.000 1.610 -4.554", "Pt 1.394 -0.805 -4.554", "Pt 2.781 3.216 -2.298", "Pt 4.176 0.800 -2.298", "Pt -1.395 -4.017 -2.298", "Pt 1.395 -4.017 -2.298"], "at_the_reference": ["Rh 0.000 0.000 0.000", "Pt 1.384 0.799 -2.259", "Pt -1.384 -0.799 2.259", "Pt 1.384 -0.799 2.259", "Pt 0.000 -1.599 -2.259", "Pt 0.000 1.599 2.259", "Pt -1.384 0.799 -2.259", "Pt 1.386 2.400 0.000", "Pt 2.772 0.000 0.000", "Pt -1.386 -2.400 0.000", "Pt 1.386 -2.400 0.000", "Pt -2.772 0.000 0.000", "Pt -1.386 2.400 0.000", "Pt 2.791 1.611 2.274", "Pt -2.791 -1.611 -2.274", "Pt 0.000 -3.223 2.274", "Pt 2.791 -1.611 -2.274", "Pt -2.791 1.611 2.274", "Pt 0.000 3.223 -2.274", "Pt 1.394 0.805 4.544", "Pt -4.176 -0.800 2.273", "Pt 2.781 3.216 -2.273", "Pt -2.781 -3.216 2.273", "Pt 4.176 0.800 -2.273", "Pt -1.394 -0.805 -4.544", "Pt -1.395 -4.017 -2.273", "Pt 0.000 -1.610 4.544", "Pt 1.394 -0.805 -4.544", "Pt 2.781 -3.216 2.273", "Pt 1.395 -4.017 -2.273"]}, "notes_on_the_results": {"doubts": ["In PBEsol the largest moments at the main sites are 0, 0, 0 and 0 μB, unlike r²SCAN's, so its energies are of another magnetic state.", "In RPBE the largest moments at the main sites are 0, 0, 0 and 0 μB, unlike r²SCAN's, so its energies are of another magnetic state.", "r²SCAN magnetised the whole cell, though the host isn't a magnet."]}, "run_times": ["r²SCAN relaxation of the perfect crystal, in the DFT code (1 atoms): 16 s on 8 vCPUs (AMD EPYC).", "r²SCAN relaxation of a fault, with single points of it and of the perfect crystal, in the DFT code (11 atoms): 445 s on 16 vCPUs (AMD EPYC).", "a search of a guest's sites and forms on the learned potential PET-MAD (132 atoms): 86 s on 16 vCPUs (AMD EPYC).", "r²SCAN runs of the wide cell without a guest, in the DFT code, 2 runs (132 atoms): 88 to 540 s each on 16 vCPUs (AMD EPYC).", "r²SCAN relaxation and single point of a guest at one site, in the DFT code, 10 runs (132 atoms): 1,514 to 8,337 s each on 16 vCPUs (AMD EPYC, Intel Xeon, Intel Xeon 6975P-C).", "PBEsol search for the perfect crystal's volume, in the DFT code (1 atoms): 5 s on 8 vCPUs (AMD EPYC).", "PBEsol single points on r²SCAN's structures, in the DFT code, 4 runs (132 atoms): 329 to 850 s each on 16 vCPUs (AMD EPYC, Intel Xeon).", "RPBE search for the perfect crystal's volume, in the DFT code (1 atoms): 5 s on 8 vCPUs (AMD EPYC).", "RPBE single points on r²SCAN's structures, in the DFT code, 4 runs (132 atoms): 410 to 952 s each on 16 vCPUs (AMD EPYC, Intel Xeon)."]}